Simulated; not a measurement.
{"formula": "YTi2Pd9", "space_group": "P4/mmm", "property": "electric field gradients and quadrupole couplings", "method": {"name": "r²SCAN", "program": "our DFT code", "known_error": "In our tests on 74 crystals, 83 quadrupole couplings of various elements lay typically 10% from the measured ones, and within 25% four times in five, though small ones can be far off."}, "notes": ["The gradients are for atoms at rest. Vzz is the tensor's principal value of largest size. A coupling is the size of eQVzz/h, for the isotope's tabulated quadrupole moment Q (Stone, IAEA, INDC(NDS)-0833, 2021). A site's number counts its element's sites in the structure's order."], "caution": "Some of these results are doubtful; see the notes after them.", "values": {"sites": {"Y": {"Vzz_1e21_V_per_m2": 0.62, "asymmetry": 0.0}, "Ti": {"Vzz_1e21_V_per_m2": -0.43, "asymmetry": 0.0, "Vzz_axis": "along c", "isotope": "49Ti", "quadrupole_coupling_size_MHz": 2.54, "highest_NQR_line_MHz": 0.545}, "Pd1": {"Vzz_1e21_V_per_m2": -11.7, "asymmetry": 0.0, "isotope": "105Pd", "quadrupole_coupling_size_MHz": 187, "highest_NQR_line_MHz": 56.1}, "Pd2": {"Vzz_1e21_V_per_m2": -8.0, "asymmetry": 0.27, "isotope": "105Pd", "quadrupole_coupling_size_MHz": 128, "highest_NQR_line_MHz": 37.7}, "Pd3": {"Vzz_1e21_V_per_m2": -8.01, "asymmetry": 0.0, "isotope": "105Pd", "quadrupole_coupling_size_MHz": 128, "highest_NQR_line_MHz": 38.3}, "Pd4": {"Vzz_1e21_V_per_m2": -9.46, "asymmetry": 0.01, "isotope": "105Pd", "quadrupole_coupling_size_MHz": 151, "highest_NQR_line_MHz": 45.3}}}, "structure": {"cell": {"a": 3.966, "c": 11.852}, "sites": [["Y", "1a", 0, 0, 0], ["Ti", "2g", 0, 0, 0.3362], ["Pd", "1c", 0.5, 0.5, 0], ["Pd", "2e", 0, 0.5, 0.5], ["Pd", "2h", 0.5, 0.5, 0.3401], ["Pd", "4i", 0, 0.5, 0.1814]], "relaxed_in": "r²SCAN", "starting_structure": "a calculated one from the Alexandria database"}, "ground_state": {"method": "r²SCAN", "program": "our DFT code", "energy_above_hull_meV_per_atom": 0, "magnetic_order": "none"}, "notes_on_the_results": {"notes": ["At Ti, a coarser mesh of k-points changes the gradient by 8%.", "The gradient at Pd1, Pd2, Pd3 and Pd4 is what is left of large parts that cancel. In our repeats of gradients over 0.3 × 10²¹ V/m² that passed our other checks, our DFT code's and VASP's sizes differed by over a quarter at 3 of 36 sites of Pd and 12 of 55 of Pt.", "At Y, Pd1, Pd2, Pd3 and Pd4, a coarser mesh of k-points may change the gradient by up to a quarter, or by 0.04 × 10²¹ V/m² where it is small."]}, "run_times": {"this_property": ["Our DFT code, r²SCAN single point with electric field gradients (12 atoms, 1,014 k-points): 14 s on 16 vCPUs (AMD EPYC).", "Our DFT code, r²SCAN single point with electric field gradients (12 atoms, 486 k-points): 25 s on 4 vCPUs (AMD EPYC).", "Together these used 5.4 vCPU-minutes."]}}